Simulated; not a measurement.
{"formula": "C15H12N2O2S", "space_group": "P2_1", "property": "effective masses", "method": {"name": "r²SCAN+rVV10 without spin–orbit coupling or phonons, as the bare bands' conductivity masses, averaged over each edge's carriers at 300 K", "program": "The DFT code and BoltzTraP2 26.3.1"}, "notes": ["A carrier's mass is the harmonic mean over directions.", "The distance to the next band is the least at one k-point, among the states within 0.1 eV of the edge.", "A density-of-states mass gives the effective density of states at 300 K, and can lie under the conductivity mass where a band isn't parabolic.", "Values are capped at 50 mₑ. A heavier mass is only rough, and the interpolation's noise can make it far too light.", "Coordinates of k are in the reciprocal axes of the conventional cell.", "The remaining notes are on the crystal's structure and ground state.", "In a crystal of molecules, the gap in r²SCAN+rVV10 was typically 35 to 45% narrower than by G₀W₀ in our tests."], "structure": {"cell": {"a": 9.818, "b": 6.312, "c": 10.353, "beta": 98.63}, "sites": [["C", "2a", 0.0217, 0, 0.1114], ["C", "2a", 0.0439, 0.7936, 0.763], ["C", "2a", 0.0576, 0.1785, 0.1896], ["C", "2a", 0.0922, 0.796, 0.4283], ["C", "2a", 0.1138, 0.4358, 0.9181], ["C", "2a", 0.1817, 0.7312, 0.7919], ["C", "2a", 0.2156, 0.5525, 0.8694], ["C", "2a", 0.2648, 0.5367, 0.4136], ["C", "2a", 0.29, 0.8466, 0.7401], ["C", "2a", 0.3104, 0.6411, 0.3091], ["C", "2a", 0.323, 0.3427, 0.4575], ["C", "2a", 0.4132, 0.549, 0.2485], ["C", "2a", 0.4243, 0.2517, 0.3959], ["C", "2a", 0.4578, 0.6012, 0.8617], ["C", "2a", 0.4684, 0.3548, 0.2907], ["H", "2a", 0.0108, 0.8209, 0.4871], ["H", "2a", 0.0195, 0.9325, 0.7026], ["H", "2a", 0.0465, 0.7725, 0.3264], ["H", "2a", 0.1011, 0.9096, 0.0735], ["H", "2a", 0.1427, 0.2985, 0.9785], ["H", "2a", 0.1647, 0.2254, 0.2121], ["H", "2a", 0.1602, 0.9339, 0.4361], ["H", "2a", 0.2695, 0.7938, 0.2751], ["H", "2a", 0.2883, 0.2643, 0.5397], ["H", "2a", 0.3758, 0.3728, 0.9642], ["H", "2a", 0.45, 0.6305, 0.1683], ["H", "2a", 0.4688, 0.1005, 0.4294], ["O", "2a", 0.1646, 0.6107, 0.4788], ["O", "2a", 0.2714, 1.0054, 0.6735], ["N", "2a", 0.3519, 0.4967, 0.9012], ["N", "2a", 0.4244, 0.7593, 0.771], ["S", "2a", 0.3798, 0.0393, 0.0737]], "relaxed_in": "r²SCAN+rVV10", "starting_structure": "a measured one from the Crystallography Open Database"}, "values": {"electron_mass_mₑ": 11, "electron_masses_by_direction_mₑ": {"along a": 5.8, "along b": 11, "normal to the ab plane": "over 50"}, "electron_density_of_states_mass_mₑ": 10, "effective_density_of_conduction_states_at_300_K_per_cm3": 8.3e+20, "conduction_bottom_at": "near k = (0, 0.42, 0)", "distance_to_the_next_conduction_band_eV": 0.0, "hole_mass_mₑ": 47, "hole_masses_by_direction_mₑ": {"along b": 19, "at 11° from [101]": "over 50", "at 14° from [10−1]": "over 50"}, "hole_density_of_states_mass_mₑ": 15, "effective_density_of_valence_states_at_300_K_per_cm3": 1.5e+21, "valence_top_at": "zone-boundary point k = (0.5, 0, 0)", "distance_to_the_next_valence_band_eV": 0.0}, "ground_state": {"method": "r²SCAN+rVV10", "program": "dft", "energy_above_hull_meV_per_atom": 210, "magnetic_order": "none"}, "notes_on_the_results": {"notes": ["Electrons, whose edge lies at a point near k = (0, 0.42, 0): 5.77 mₑ along a, 10.9 along b and 90 normal to the ab plane, with a harmonic mean of 10.9. Their density-of-states mass, with all bands and valleys, is 10.3 mₑ. At the edge's own wavevector, the next band lies 0.02 eV higher. Among the states within 0.1 eV of the edge, that vertical distance falls to zero.", "Holes, whose edge lies at the zone-boundary point k = (0.5, 0, 0): 19.2 mₑ along b, 120 at 11° from [101] and 310 at 14° from [10−1], with a harmonic mean of 47.1. Their density-of-states mass, with all bands and valleys, is 15.0 mₑ. At the edge's own wavevector, the next band lies 0.04 eV lower. Among the states within 0.1 eV of the edge, that vertical distance falls to zero."], "on_the_method": {"known_error": "We have no test on crystals of molecules or on bands as narrow as its electrons' and holes', whose masses depend strongly on the functional, and whose real carriers often hop as small polarons."}}, "run_times": {"this_property": ["r²SCAN+rVV10 single point with band energies, 4 runs (64 atoms, 18 k-points): from 37 s (bands at 33 k-points) to 3.0 min (bands at 320 k-points) on 16 vCPUs, summing to 6.2 min.", "BoltzTraP2, band interpolation and Boltzmann transport (64 atoms, 8 bands, 194 irreducible k-points): 4 s on 4 vCPUs (AMD EPYC).", "Together these used 99 vCPU-minutes."]}}